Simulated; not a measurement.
{"formula": "Ag2MnF8", "space_group": "C2/m", "property": "orbital make-up of the electronic states", "method": {"name": "r²SCAN+U (U = 1.7 eV on Mn), with Löwdin's projections of the states", "program": "our DFT code", "known_error": "In our tests on eleven compounds of Cr to Ni, VASP's U, which acts on other orbitals than our DFT code's, gave the d states 1 to 9 points more of the valence edge, in one made the lowest empty state another band's, and moved the d states' centre up by up to 0.4 eV and the anion's p down by up to 0.6 in the five where those were compared, while another choice of orbitals often changes a share by 10 to 60% of itself."}, "notes": ["Our DFT code projects the states on free atoms' orbitals, made orthogonal by Löwdin's method, and our own script averages over energy, so counts and shares are approximate.", "A shell's centre is the mean energy of the middle 80% of its filled states, over all its element's atoms, and its marks are the means around their 10% and 90% points. Its count includes its share of the bonds, so a formally empty shell has one too.", "What a shell has below the lowest energy that is counted, as in the 2s bands of N, O and F, is left out, so its count can be short.", "Energies are from the valence-band top, and states are counted down to −12 eV. A shell may have gaps between its marks, so its centre is a mean and needn't be a level. Weight in a distant band can pull a mark far out, and the centre too.", "The U lowers the filled states of the shell that it acts on and raises the empty ones, so these figures depend on its size.", "The shares of the highest filled and the lowest empty state are means over any states that are degenerate with them. Those within 0.3 eV can differ, since a flatter band nearby can outweigh that state.", "The rest of the states lies in shells that aren't named, such as most elements' outer s, or in no orbital, as between the atoms. Most metals' empty p shells aren't projected on, so their neighbours' counts and shares take in part of that weight.", "The remaining notes are on the crystal's structure and ground state.", "r²SCAN+U can choose the wrong magnetic order, or give one to a crystal that really has none."], "caution": "The crystal's structure or ground state is in some doubt; see the notes after the results.", "structure": {"cell": {"a": 8.875, "b": 7.045, "c": 4.638, "beta": 94.54}, "sites": [["Ag", "4i", 0.359, 0, 0.7399], ["Mn", "2a", 0, 0, 0], ["F", "4i", 0.1242, 0, 0.7036], ["F", "4i", 0.412, 0, 0.2536], ["F", "8j", 0.1194, 0.1798, 0.1784]], "relaxed_in": "r²SCAN+U (U = 1.7 eV on Mn)", "starting_structure": "a calculated one from the Alexandria database"}, "values": {"filled_shells": {"Ag 4d": {"electrons_per_atom": 9.3, "centre_eV": -2.25, "lower_mark_eV": -4.8, "upper_mark_eV": -0.6}, "Mn 3d": {"electrons_per_atom": 4.6, "centre_eV": -4.42, "lower_mark_eV": -6.0, "upper_mark_eV": -1.4}, "F 2p": {"electrons_per_atom": 5.6, "centre_eV": -3.16, "lower_mark_eV": -5.4, "upper_mark_eV": -1.2}}, "shares_within_0.3_eV_of_the_valence_band_top_percent": {"Ag 4d": 55, "F 2p": 42, "Mn 3d": 1, "the rest": 2}, "shares_within_0.3_eV_of_the_conduction_band_bottom_percent": {"Ag 4d": 57, "F 2p": 36, "Mn 3d": 3, "the rest": 4}, "shares_of_the_highest_filled_state_percent": {"Ag 4d": 54, "F 2p": 45, "the rest": 1}, "shares_of_the_lowest_empty_state_percent": {"Ag 4d": 56, "F 2p": 34, "Mn 3d": 5, "the rest": 4}}, "ground_state": {"method": "r²SCAN+U", "program": "our DFT code", "energy_above_hull_meV_per_atom": 39, "magnetic_order": "antiferromagnetic"}, "notes_on_the_results": {"notes": ["The remaining notes are on the crystal's structure and ground state.", "The crystal has moments on Ag, which has no U, and in our tests on such compounds the gap in r²SCAN+U was typically a third of HSE06's."]}, "run_times": {"this_property": ["Our DFT code, r²SCAN+U single point with density of states (22 atoms, 5×5×5 k-mesh, 10×10×10 k-mesh for the density of states, spin-polarised): 90 s on 16 vCPUs (AMD EPYC)."]}}